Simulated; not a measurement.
{"formula": "Ba3SeS2", "space_group": "P-3m1", "property": "Seebeck coefficient against doping and temperature", "of": {"carriers": "holes"}, "method": {"name": "Boltzmann equation at a constant relaxation time, on HSE06's bands with spin–orbit coupling, as our own script fitted them to its levels and r²SCAN's", "program": "The DFT code and BoltzTraP2 26.3.1", "known_error": "In our only tests with gaps over 1 eV in r²SCAN, on three oxides and TiCoSb, whose gaps reach 2.2 eV, it fell short of all 14 measured coefficients, typically by a third. Our checks add no k-points between the lines that a note describes, so a value can occasionally be off by several times what they show, above all where many bands cross near an edge, as in a supercell."}, "notes": ["Each mass is that of one parabolic band with as many holes and the same conductivity or Seebeck coefficient.", "The values without an axis are for grains of all orientations side by side.", "While one sign of carrier conducts, the coefficient depends on how the relaxation time changes with energy, and not on its length. The second set of values has scattering in proportion to the density of states, which in doped crystals missed measurements by more, nearly always falling short, and sometimes had the wrong sign.", "Doping only moves the Fermi level in the static crystal's bands, which is crude at 10²¹ per cm³. Phonon drag and polarons are left out, and whether the crystal can be so doped or so heated isn't calculated.", "The remaining notes are on the crystal's structure and ground state.", "The gap in r²SCAN+rVV10 is typically 20 to 30% too narrow, by our tests."], "values": {"net_doping_per_cm3": [1e+18, 1e+19, 1e+20, 1e+21], "seebeck_coefficient_microvolt_per_K": {"300 K": [529, 337, 177, 89], "600 K": [681, 484, 295, 142], "900 K": [753, 555, 359, 179]}, "seebeck_coefficient_with_scattering_by_density_of_states_microvolt_per_K": {"300 K": [417, 226, 81, 13], "600 K": [554, 357, 174, 49], "900 K": [638, 440, 247, 89]}, "seebeck_coefficient_by_axis_microvolt_per_K": {"a": {"300 K": [528, 337, 179, 90], "600 K": [685, 488, 300, 146], "900 K": [758, 560, 364, 184]}, "c": {"300 K": [532, 339, 170, 85], "600 K": [667, 469, 280, 127], "900 K": [736, 538, 343, 164]}}, "conductivity_over_relaxation_time_1e18_per_ohm_m_s": {"300 K": [0.027, 0.27, 2.4, 18], "600 K": [0.021, 0.2, 2.0, 16], "900 K": [0.016, 0.16, 1.6, 14]}, "conductivity_over_relaxation_time_by_axis_1e18_per_ohm_m_s": {"a": {"300 K": [0.03, 0.3, 2.7, 21], "600 K": [0.023, 0.23, 2.2, 19], "900 K": [0.019, 0.19, 1.8, 16]}, "c": {"300 K": [0.021, 0.21, 2.0, 12], "600 K": [0.015, 0.15, 1.5, 11], "900 K": [0.011, 0.11, 1.1, 8.9]}}, "fermi_level_below_the_valence_band_top_eV": {"300 K": [-0.08, -0.02, 0.05, 0.18], "600 K": [-0.25, -0.13, -0.01, 0.15], "900 K": [-0.46, -0.28, -0.1, 0.11]}, "conductivity_mass_in_electron_masses": {"300 K": [1.0, 1.1, 1.2, 1.5], "600 K": [1.4, 1.4, 1.4, 1.7], "900 K": [1.7, 1.8, 1.8, 2.0]}, "seebeck_mass_in_electron_masses": {"300 K": [1.3, 1.4, 1.7, 3.1], "600 K": [2.1, 2.1, 2.3, 2.8], "900 K": [2.5, 2.5, 2.5, 2.7]}, "highest_power_factor_over_relaxation_time_1e10_W_per_m_K2_s": {"300 K": 15, "600 K": 33, "900 K": 44}, "doping_at_that_power_factor_per_cm3": {"300 K": 1e+21, "600 K": 1e+21, "900 K": 1e+21}, "seebeck_coefficient_at_that_power_factor_microvolt_per_K": {"300 K": 89, "600 K": 142, "900 K": 179}, "with_a_coefficient_of_at_least_100_microvolt_per_K": {"highest_power_factor_over_relaxation_time_1e10_W_per_m_K2_s": {"300 K": 12}, "doping_at_that_power_factor_per_cm3": {"300 K": 6e+20}, "seebeck_coefficient_at_that_power_factor_microvolt_per_K": {"300 K": 100}}, "gap_of_these_bands_eV": 2.82}, "structure": {"cell": {"a": 4.569, "c": 11.198}, "sites": [["Ba", "1a", 0, 0, 0], ["Ba", "2d", "1/3", "2/3", 0.3261], ["Se", "1b", 0, 0, 0.5], ["S", "2d", "1/3", "2/3", 0.8369]], "relaxed_in": "r²SCAN+rVV10", "starting_structure": "a calculated one from the Open Quantum Materials Database"}, "ground_state": {"method": "r²SCAN+rVV10", "program": "dft", "energy_above_hull_meV_per_atom": 4, "magnetic_order": "none"}, "notes_on_the_results": {"notes": ["The bands are r²SCAN's, corrected by a fit to HSE06's own levels at 50 k-points. Near the edges the fit misses a point that is left out of it by about 1 meV, on average.", "The bands have a gap of 2.82 eV, against a gap of 2.33 eV in r²SCAN with spin–orbit coupling.", "Within 0.3 eV of their top, the valence bands have maxima at Γ (one valley), at Γ (one valley, 0.06 eV lower) and at M (3 valleys, 0.18 eV lower). Valleys with a barrier of under 15 meV between them count as one. Where two bands cross, the interpolation can make the crossing look like a valley.", "The sums count the calculated bands' states within 1.2 eV of the band edges, with BoltzTraP2's limit on the Fermi function's argument (fd._FD_XMAX) set to 60. For the second set, our script finds the mean squared velocity at each energy in bins of 0.005 meV, on up to eight randomly shifted k-meshes.", "BoltzTraP2 interpolated the bands from 512 k-points that symmetry leaves distinct, and misses further points near the edges by about 1 meV. The crystal's lattice planes lie up to 11.2 Å apart, so each k-point near a band edge was put on a line of 12 across the zone, at right angles to those planes. As a check, the sums were repeated with lines of half as many, and with a Fourier series that is smoother from one line to the next, each time with other random shifts. That changes the given tables of Seebeck coefficients and conductivities by 2% or less, with a coefficient's size taken as at least 86 μV/K and at most 500.", "The highest power factor is sought among the dopings of 10¹⁷ to 10²¹ per cm³ that give the coefficient the carriers' own sign, and leave the Fermi level within 0.5 eV of the gap. At 300, 600 and 900 K it is still rising at one of those limits. At 300 K its coefficient is under 100 μV/K in size, so the carriers' own conduction of heat would leave a poor thermoelectric."]}, "run_times": {"this_property": ["r²SCAN single point, 2 runs (6 atoms): 6 s (50 k-points) and 9 s (243 k-points) on 4 vCPUs (AMD EPYC).", "r²SCAN single point with band energies, 2 runs (6 atoms, 50 k-points): 7 s (bands at 20 k-points) and 13 s (bands at 52 k-points) on 4 vCPUs (AMD EPYC).", "r²SCAN+SOC single point with band energies, 3 runs (6 atoms, 50 k-points): from 9 s (bands at 31 k-points) to 22 s (bands at 128 k-points) on 16 vCPUs (AMD EPYC), summing to 47 s.", "r²SCAN+SOC single point with band energies (6 atoms, 50 k-points, bands at 7 k-points): 14 s on 4 vCPUs (AMD EPYC).", "Gaussian-process model of a hybrid's correction to the bands, 3 runs: 2 s each on 4 vCPUs (AMD EPYC), summing to 6 s.", "HSE06+SOC single point with band energies, 2 runs (6 atoms, 36 k-points, light settings): 83 s (bands at 19 k-points) and 1.7 min (bands at 24 k-points) on 16 vCPUs (AMD EPYC).", "r²SCAN+SOC single point with band energies, 2 runs (6 atoms, 50 k-points): 22 s (bands at 161 k-points) and 23 s (bands at 162 k-points) on 16 vCPUs (Intel Xeon).", "BoltzTraP2, band interpolation and Boltzmann transport, 3 runs (6 atoms, 9 bands): from 9 s (512 irreducible k-points) to 12 s (383 irreducible k-points) on 4 vCPUs (AMD EPYC), summing to 32 s.", "BoltzTraP2, band interpolation and search for valleys (6 atoms, 9 bands, 195 irreducible k-points): 2 s on 4 vCPUs (AMD EPYC).", "Together these used 80 vCPU-minutes."]}}